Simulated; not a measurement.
{"formula": "C20H4F10O6", "space_group": "P2_1/c", "property": "point defect", "of": {"defect": "C vacancy", "site": ["C", "4e", 0.3313, 0.6954, 0.4229]}, "method": {"name": "DD-RSH-CAM supercell at one k-point, with the atoms held where r²SCAN+rVV10 left them after a search in PBEsol, and corrected for its size", "program": "VASP 6.6.1, with our DFT code for the band gap and the permittivities, and pydefect 0.10.1 for the correction"}, "notes": ["Charges from +2 to −2 were calculated, in a supercell of 160 atoms whose images lie 11.6 Å apart. There, at one mean-value k-point, away from Γ, VASP relaxed 16 defect structures with PBEsol, and then, with r²SCAN+rVV10, the best at each charge that the defect held. A relaxation stops, often at its first step in the second functional, once it is predicted to gain under 4 meV more in the first or 8 meV in the second, and that gain is counted. One that runs out of steps may have up to 50 meV left. The size correction (after Kumagai and Oba) uses a static permittivity of 2.4 to 3.2 by axis. Of three sites it is on the one that is lowest at a charge of 0, by 0.71 and 0.72 eV in PBEsol. Its other charges were started only there, and on another site its levels may differ. Of the ten sites that C has, only three were calculated.", "Only the nearest neighbours are listed, so longer bonds may be left out.", "In our tests on nine oxides of Zn, Cd or main-group metals, DD-RSH-CAM's gap was always wider than the measured one, by 0.7 eV on average. So this gap may be too wide, and levels may lie nearer one edge or both than is given.", "The remaining notes are on the crystal's structure and ground state.", "In a crystal of molecules, the gap in r²SCAN+rVV10 was typically 35 to 45% narrower than by G₀W₀ in our tests."], "caution": "Some of these results are doubtful; see the notes after them.", "structure": {"cell": {"a": 5.846, "b": 9.977, "c": 16.893, "beta": 108.88}, "sites": [["C", "4e", 0.0089, 0.187, 0.381], ["C", "4e", 0.0348, 0.0758, 0.3355], ["C", "4e", 0.1468, 0.1993, 0.8831], ["C", "4e", 0.2023, 0.0779, 0.2932], ["C", "4e", 0.3144, 0.1983, 0.8411], ["C", "4e", 0.3433, 0.1906, 0.2957], ["C", "4e", 0.3313, 0.6954, 0.4229], ["C", "4e", 0.409, 0.6732, 0.9564], ["C", "4e", 0.4746, 0.1878, 0.1784], ["C", "4e", 0.4674, 0.5618, 0.984], ["H", "4e", 0.1483, 0.6741, 0.4228], ["H", "4e", 0.4552, 0.6175, 0.4574], ["O", "4e", 0.2757, 0.1854, 0.1282], ["O", "4e", 0.3141, 0.6881, 0.3353], ["O", "4e", 0.4704, 0.6908, 0.2369], ["F", "4e", 0.0997, 0.0327, 0.6674], ["F", "4e", 0.1219, 0.0927, 0.9272], ["F", "4e", 0.1469, 0.6847, 0.0768], ["F", "4e", 0.2314, 0.5305, 0.7515], ["F", "4e", 0.4558, 0.0914, 0.8471]], "relaxed_in": "r²SCAN+rVV10", "starting_structure": "a measured one from the Crystallography Open Database"}, "values": {"host_band_gap_eV": 6.96, "stable_charges": [0, -1], "transition_levels": [{"charges": "0/-1", "above_valence_band_eV": 5.08, "below_conduction_band_eV": 1.88}]}, "ground_state": {"method": "r²SCAN+rVV10", "program": "our DFT code", "energy_above_hull_meV_per_atom": 429, "magnetic_order": "none"}, "notes_on_the_results": {"notes": ["VASP then ran DD-RSH-CAM on three of the defect's structures and on the perfect cell, with the atoms held. Those are the states that were stable in r²SCAN or might become so, and the hybrid hasn't tested any other charge. The valence-band top is the perfect cell's highest level, moved by r²SCAN's step from its k-point to the true top, and the gap of 7.0 eV is DD-RSH-CAM's by our DFT code. DD-RSH-CAM's share of exact exchange falls from 100% at short range to 41% at long range, which is the inverse of the crystal's electronic permittivity, and is half way between at 0.4 Å.", "As the Fermi level rises through the gap, the defect's charge goes from 0 to −1. (0/−1) lies 5.08 eV above the valence-band top and 1.88 eV below the conduction-band bottom. No positive state was found to be stable in the gap.", "Counting from the valence-band top, the study from r²SCAN+rVV10's energies, in HSE06's gap of 4.7 eV, has (0/−1) at 3.50 eV. That puts (0/−1) 1.16 eV below HSE06's conduction-band bottom.", "At a charge of 0, one H atom nearby moves 1.6 Å, into the empty site, and then has 1 O at 0.98 Å, while one other H atom moves 1.0 Å, and 4 atoms have between them formed 1 H–O bond of 0.98 Å and 1 C–H bond of 1.07 Å. At a charge of −1, with one unpaired electron and 77% of the atoms' spin on three C, one H atom nearby moves 2.1 Å, into the empty site, and then has 1 C at 1.09 Å, while one other H atom moves 1.4 Å, and 3 atoms have between them formed 2 C–H bonds of 1.09 Å.", "At a charge of −1, DD-RSH-CAM leaves a force of 2.1 eV/Å, net of any in the perfect cell, on an atom, so that state might gain up to some tenths of an eV by relaxing.", "The remaining notes are on the crystal's structure and ground state.", "Its volume ends 5% smaller than in the measured structure from which it began. The calculation leaves out thermal and zero-point expansion."], "on_the_method": {"known_error": "This sort of defect wasn't checked systematically, but donors' levels deeper than 0.1 eV were 0.4 eV from measured ones on average, and anion vacancies' 0.2 eV."}}, "run_times": {"this_property": ["Our DFT code, r²SCAN DFPT permittivity and Born charges with their ground state (80 atoms, 12 k-points, further k-points of its own for the field's response): 53 s on 16 vCPUs (Intel Xeon).", "Our DFT code, RPA@r²SCAN dielectric matrix at one q-point with its ground state (80 atoms, 2 k-points, 3,889 empty bands, 100 eV screening cutoff): 11 min on 16 vCPUs (Intel Xeon).", "Our DFT code, DD-RSH-CAM single point (80 atoms, 6 k-points): 4.2 min on 32 vCPUs (Intel Xeon).", "Our DFT code, DD-RSH-CAM's screened stand-in single point with band energies (80 atoms, 6 k-points, bands at 1 k-point): 5.4 min on 32 vCPUs (Intel Xeon).", "Our DFT code, r²SCAN single point, 2 runs (80 atoms): 10 s (12 k-points) and 39 s (48 k-points) on 16 vCPUs (Intel Xeon).", "Our DFT code, r²SCAN single point with band energies, 3 runs (80 atoms): from 29 s (12 k-points, bands at 20 k-points) to 36 s (12 k-points, bands at 46 k-points) on 16 vCPUs (Intel Xeon), summing to 94 s.", "Our DFT code, HSE06 single point with band energies (80 atoms, 6 k-points, bands at 1 k-point): 3.0 min on 32 vCPUs (Intel Xeon).", "Our DFT code, r²SCAN DFPT Γ-point phonons, permittivity and Born charges with their ground state (80 atoms, 12 k-points, further k-points of its own for the field's response): 7.8 min on 16 vCPUs (Intel Xeon).", "pydefect, finite-size charge corrections, 15 runs: 2 to 4 s each on 4 vCPUs (AMD EPYC), summing to 37 s.", "Its runs, timed or not, include those on the perfect crystal, and the semilocal search for the defect's structures."]}}